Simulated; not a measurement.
{"material": "amorphous SiO₂/largely crystalline HfO₂ with an oxide layer of Bi, at 3.6×10¹⁴ cations/cm²", "family": "thinner and thicker dipole layers between amorphous silica and largely crystalline hafnia", "design": {"dopant": "Bi", "codopant": null, "share": 50, "cations": 4}, "added_cations_1e14_per_cm2": {"Bi": 3.63}, "method": "Learned potentials made this structure. NEP89 quenched the two films, and PET-MAD relaxed them, and then, with every mass set to 25 u, melted the middle of the stack at 5000 K, held it at 3200 K for 4.5 ps, cooled it to 1400 K in 9 ps and then to 100 K, and relaxed it. r²SCAN at 500 eV (PAW, Γ point, dipole correction) then relaxed it for up to 12 steps, towards 0.12 eV/Å. Atoms tagged 0 stayed where the potentials put them, and those tagged 2 moved as one body. The undoped stacks' and crystalline oxides' values were calculated beforehand in the DFT code, with the same PAW files. A threshold shift is the vacuum step of a blank, which is the same stack with a layer of HfO₂, less this stack's. The blank's layer has as many cations as this one. What HSE06 adds to the blank is taken from a blank with eight. No cell was tested for whether bonds still join the silica to the hafnia.", "check_against_measurements": "At this dose the method failed its check. With La, Al and Y, mean shifts from the blank were 0.165 V off, where predicting no shift gives 0.166, though the three came out in the measured order. From the stack with no layer, which wasn't the check's zero, they were 0.05 V off. The measured values were interpolated or scaled from other doses, and the other elements and quantities are unchecked at this one. No measured shift was compared for Bi.", "limits": "There is no silicon channel, gate metal or fixed charge, and the layer was put at the interface by hand. The potentials have no explicit long-range electrostatics. PET-MAD's energies favour large dipoles more than r²SCAN's do, so it probably exaggerates differences between layers. The slab's free faces can set its gap. The melt's height is fixed by an assumed volume for each oxide, which the added thickness mostly repeats.", "note": "This is one small glass. Its step scatters from glass to glass by 0.6 to 1.2 V, depending on the layer, so only the mean of many is a prediction. A state's shares are as the DFT code divides it among the atoms, and another division would give other shares.", "zero_of_the_shifts": "The blank only adds HfO₂ to HfO₂, which should shift nothing, yet its vacuum step lies 0.21 ± 0.05 V from that of the stack with no layer, for an unknown cause. So the zero of these shifts is unsure by about that much, and those from the blank were mostly more negative than the measured ones.", "threshold_shift_of_all_cells_V": {"mean": -0.483, "standard_error": 0.069, "cells": 128, "mean_from_the_stack_with_no_layer": -0.269}, "r2SCAN": {"vacuum_step_hafnia_less_silica_eV": -0.024, "slab_gap_eV": 3.433, "highest_filled_state_shares": {"O": 0.96, "Si": 0.0, "Hf": 0.04, "Bi": 0.0}, "lowest_empty_state_shares": {"O": 0.46, "Si": 0.07, "Hf": 0.07, "Bi": 0.4}, "threshold_shift_V": -0.963, "largest_force_left_eV_per_angstrom": 0.104, "dopants": {"Bi": {"effective_coordination_number": 3.72, "oxygen_bond_angstrom": 2.187, "share_of_its_oxygens_on_Si": 0.36, "share_of_its_oxygens_on_Hf": 0.71}}, "Si_O_Si_bridges": 42, "oxygens_on_one_Si": 12, "O_O_bonds": 0}, "structure_from_the_learned_potentials": {"cell_angstrom": [10.5, 10.5, 28.0], "elements": "O O O O O O Si O O O O Si O Si O O O O O O Si Si O O O Si O O Si Si O O Si O O O Si Si O O O Si O Si O Si O O O O O Si Si Si O O Si Si O Si O Si O Si O O O Si O O O Si O O O Hf O O O Hf Hf Hf O O O Hf Hf O O O O O O O O O O O Hf O O Hf O Hf O Hf O O Hf Hf O O Hf O O Hf Hf Hf O O O O O Hf Hf Hf O O O O O O Hf O O O Hf Hf O O Hf Hf O O Bi Bi O Bi O O Bi O O O", "tags": "1000110101101101010001000110101111010011010010111001100011011011001000101211222212112122121222211111122121122121211221122221211112122112111222121111111111", "positions_angstrom": [[5.735, 8.38, 17.506], [0.661, 9.747, 8.086], [6.392, 0.08, 5.822], [7.056, 6.276, 7.711], [9.233, 1.293, 11.761], [6.661, 4.542, 9.712], [3.548, 4.322, 8.333], [0.879, 0.432, 12.948], [1.014, 5.761, 5.463], [6.301, 0.158, 13.736], [3.757, 7.229, 11.319], [2.032, 4.522, 5.762], [2.204, 9.061, 10.414], [6.515, 9.452, 9.865], [0.21, 8.219, 5.968], [8.628, 2.147, 9.377], [8.786, 9.761, 6.811], [3.847, 5.346, 9.511], [6.623, 9.384, 8.236], [3.448, 2.837, 8.98], [7.683, 5.137, 8.642], [3.648, 8.851, 11.136], [4.848, 4.446, 7.364], [6.923, 8.059, 5.886], [3.56, 4.6, 5.11], [0.081, 6.323, 9.568], [5.39, 4.725, 12.116], [0.083, 6.417, 7.875], [1.608, 10.137, 9.372], [8.781, 2.547, 7.836], [7.372, 8.222, 10.572], [2.379, 4.98, 11.638], [2.16, 7.274, 16.282], [3.662, 9.556, 12.565], [0.452, 0.403, 5.708], [0.355, 4.803, 13.289], [10.4, 6.648, 6.265], [6.131, 1.59, 6.389], [1.672, 6.668, 9.726], [6.202, 0.439, 17.162], [1.228, 3.154, 5.313], [0.817, 4.403, 11.81], [7.602, 1.926, 6.948], [0.953, 1.858, 6.274], [9.951, 7.43, 10.764], [5.069, 4.354, 5.757], [8.713, 6.087, 9.446], [4.974, 9.281, 10.279], [7.285, 2.945, 11.555], [2.431, 1.623, 6.884], [10.278, 2.245, 7.328], [0.396, 1.276, 11.704], [7.997, 1.686, 10.778], [3.51, 1.493, 8.076], [5.62, 2.829, 5.437], [5.017, 1.381, 7.542], [8.385, 6.988, 10.806], [6.772, 4.504, 11.351], [8.871, 6.285, 5.778], [2.903, 6.108, 10.564], [0.757, 0.706, 10.227], [7.275, 6.494, 6.12], [7.744, 5.804, 11.749], [6.854, 9.452, 17.13], [2.263, 4.556, 7.374], [8.531, 4.134, 7.704], [7.084, 0.369, 10.486], [10.399, 9.663, 6.641], [6.222, 5.468, 5.365], [3.064, 0.186, 8.885], [0.987, 2.789, 11.746], [7.186, 9.444, 6.7], [10.087, 4.584, 16.42], [4.06, 10.234, 22.877], [4.105, 0.144, 15.146], [9.349, 0.312, 18.846], [9.296, 2.587, 20.876], [7.556, 7.794, 22.832], [7.562, 10.236, 22.88], [5.807, 3.835, 22.46], [5.774, 6.596, 18.329], [7.559, 1.176, 21.355], [0.767, 0.894, 19.347], [7.558, 1.2, 19.275], [4.057, 2.541, 22.827], [2.283, 2.262, 18.337], [4.062, 6.421, 21.354], [9.309, 0.057, 21.066], [9.763, 1.385, 17.312], [4.056, 4.984, 22.885], [2.336, 0.279, 17.494], [2.302, 2.581, 20.875], [0.562, 4.981, 22.89], [9.304, 7.835, 20.874], [5.811, 0.058, 21.063], [7.494, 6.104, 19.243], [2.364, 5.605, 16.585], [8.149, 9.337, 18.106], [2.228, 5.4, 18.71], [2.442, 7.854, 17.793], [8.638, 6.715, 17.06], [5.812, 9.086, 22.452], [5.805, 2.584, 20.872], [4.116, 4.122, 16.185], [7.557, 4.986, 22.889], [9.195, 5.343, 18.33], [1.039, 3.783, 18.644], [0.552, 2.539, 22.83], [9.306, 3.836, 22.464], [5.7, 1.333, 15.273], [5.811, 5.305, 21.07], [3.634, 3.835, 18.306], [7.559, 6.424, 21.36], [3.012, 4.489, 14.331], [0.439, 6.238, 19.18], [2.313, 9.083, 22.452], [0.563, 6.418, 21.357], [9.013, 2.831, 16.332], [0.125, 2.472, 14.915], [2.318, 7.83, 20.868], [7.552, 2.543, 22.832], [4.066, 7.792, 22.825], [9.31, 5.309, 21.077], [1.927, 9.5, 18.844], [4.059, 1.172, 21.352], [9.56, 8.39, 16.655], [0.077, 9.144, 18.292], [8.093, 3.686, 17.88], [10.133, 9.938, 15.397], [0.567, 7.789, 22.824], [5.306, 5.61, 16.73], [2.31, 5.303, 21.067], [9.31, 9.088, 22.457], [5.516, 2.776, 16.88], [0.062, 4.876, 10.452], [0.56, 10.23, 22.883], [5.835, 2.033, 18.668], [1.072, 4.227, 15.117], [4.04, 6.309, 19.264], [2.307, 0.055, 21.064], [0.558, 1.171, 21.357], [2.308, 3.835, 22.46], [5.044, 3.059, 14.516], [5.812, 7.834, 20.868], [4.721, 8.865, 14.226], [1.413, 0.616, 15.082], [2.353, 2.838, 16.305], [8.43, 10.499, 13.993], [0.598, 7.37, 15.934], [4.085, 1.288, 19.204], [3.916, 3.391, 12.757], [3.038, 7.883, 15.125], [7.641, 9.133, 15.704], [7.819, 1.756, 15.099]]}, "structure_after_r2SCAN": {"cell_angstrom": [10.5, 10.5, 28.0], "elements": "O O O O O O Si O O O O Si O Si O O O O O O Si Si O O O Si O O Si Si O O Si O O O Si Si O O O Si O Si O Si O O O O O Si Si Si O O Si Si O Si O Si O Si O O O Si O O O Si O O O Hf O O O Hf Hf Hf O O O Hf Hf O O O O O O O O O O O Hf O O Hf O Hf O Hf O O Hf Hf O O Hf O O Hf Hf Hf O O O O O Hf Hf Hf O O O O O O Hf O O O Hf Hf O O Hf Hf O O Bi Bi O Bi O O Bi O O O", "tags": "1000110101101101010001000110101111010011010010111001100011011011001000101211222212112122121222211111122121122121211221122221211112122112111222121111111111", "positions_angstrom": [[6.013, 7.996, 17.378], [0.661, 9.747, 8.086], [6.392, 0.08, 5.822], [7.056, 6.276, 7.711], [9.207, 1.187, 11.725], [6.669, 4.544, 9.717], [3.548, 4.322, 8.333], [0.856, 0.261, 12.834], [1.014, 5.761, 5.463], [6.518, -0.194, 13.575], [3.721, 7.171, 11.361], [2.032, 4.522, 5.762], [2.212, 9.027, 10.392], [6.496, 9.44, 9.862], [0.21, 8.219, 5.968], [8.627, 2.121, 9.367], [8.786, 9.761, 6.811], [3.873, 5.367, 9.484], [6.623, 9.384, 8.236], [3.448, 2.837, 8.98], [7.683, 5.137, 8.642], [3.639, 8.791, 11.136], [4.848, 4.446, 7.364], [6.923, 8.059, 5.886], [3.56, 4.6, 5.11], [0.088, 6.289, 9.581], [5.432, 4.659, 12.139], [0.083, 6.417, 7.875], [1.618, 10.111, 9.361], [8.781, 2.547, 7.836], [7.395, 8.234, 10.556], [2.423, 4.839, 11.574], [2.444, 6.911, 16.185], [3.701, 9.481, 12.572], [0.452, 0.403, 5.708], [0.466, 4.664, 13.306], [10.4, 6.648, 6.265], [6.131, 1.59, 6.389], [1.673, 6.615, 9.746], [6.49, 0.062, 17.014], [1.228, 3.154, 5.313], [0.856, 4.308, 11.797], [7.602, 1.926, 6.948], [0.953, 1.858, 6.274], [9.957, 7.422, 10.754], [5.069, 4.354, 5.757], [8.722, 6.076, 9.44], [4.96, 9.196, 10.252], [7.33, 2.933, 11.54], [2.431, 1.623, 6.884], [10.278, 2.245, 7.328], [0.367, 1.188, 11.66], [7.987, 1.649, 10.765], [3.51, 1.493, 8.076], [5.62, 2.829, 5.437], [5.017, 1.381, 7.542], [8.392, 6.991, 10.79], [6.806, 4.488, 11.355], [8.871, 6.285, 5.778], [2.906, 6.042, 10.577], [0.736, 0.674, 10.171], [7.275, 6.494, 6.12], [7.748, 5.816, 11.744], [7.121, 9.069, 16.981], [2.263, 4.556, 7.374], [8.531, 4.134, 7.704], [7.01, 0.384, 10.451], [10.399, 9.663, 6.641], [6.222, 5.468, 5.365], [3.064, 0.186, 8.885], [0.966, 2.694, 11.697], [7.186, 9.444, 6.7], [10.309, 4.221, 16.398], [4.316, 9.831, 22.758], [4.38, -0.251, 15.144], [9.608, -0.071, 18.723], [9.552, 2.185, 20.756], [7.812, 7.391, 22.712], [7.818, 9.834, 22.761], [6.063, 3.432, 22.34], [6.027, 6.226, 18.234], [7.814, 0.774, 21.235], [1.029, 0.517, 19.224], [7.807, 0.788, 19.155], [4.313, 2.138, 22.708], [2.516, 1.883, 18.214], [4.318, 6.019, 21.234], [9.565, -0.345, 20.947], [10.011, 1.008, 17.179], [4.312, 4.582, 22.766], [2.511, -0.061, 17.301], [2.558, 2.178, 20.755], [0.818, 4.578, 22.77], [9.56, 7.432, 20.755], [6.067, -0.344, 20.943], [7.735, 5.7, 19.132], [2.635, 5.247, 16.518], [8.421, 8.972, 17.948], [2.484, 5.003, 18.635], [2.742, 7.541, 17.662], [8.912, 6.35, 16.985], [6.067, 8.684, 22.333], [6.061, 2.182, 20.752], [4.352, 3.752, 16.099], [7.813, 4.583, 22.77], [9.441, 4.951, 18.252], [1.281, 3.388, 18.56], [0.808, 2.136, 22.711], [9.562, 3.433, 22.345], [5.936, 0.972, 15.142], [6.066, 4.903, 20.95], [3.881, 3.439, 18.209], [7.815, 6.022, 21.24], [3.194, 4.211, 14.243], [0.7, 5.853, 19.06], [2.568, 8.68, 22.333], [0.819, 6.016, 21.238], [9.233, 2.461, 16.233], [0.352, 2.202, 14.805], [2.574, 7.428, 20.748], [7.807, 2.14, 22.713], [4.322, 7.389, 22.706], [9.566, 4.906, 20.958], [2.205, 9.174, 18.699], [4.314, 0.77, 21.233], [9.838, 7.999, 16.538], [0.349, 8.772, 18.164], [8.31, 3.28, 17.788], [10.402, 9.57, 15.268], [0.823, 7.387, 22.705], [5.57, 5.206, 16.652], [2.566, 4.9, 20.948], [9.566, 8.685, 22.338], [5.721, 2.372, 16.748], [0.053, 4.846, 10.479], [0.816, 9.827, 22.764], [6.088, 1.618, 18.541], [1.266, 3.966, 15.073], [4.297, 5.918, 19.148], [2.563, -0.348, 20.944], [0.814, 0.768, 21.238], [2.564, 3.432, 22.34], [5.201, 2.674, 14.361], [6.067, 7.431, 20.748], [4.897, 8.554, 14.06], [1.613, 0.324, 14.932], [2.563, 2.521, 16.196], [8.652, 10.094, 13.871], [0.876, 6.958, 15.836], [4.329, 0.863, 19.069], [4.054, 3.176, 12.66], [3.302, 7.469, 14.986], [7.892, 8.734, 15.55], [8.065, 1.367, 14.971]]}, "run_times": ["melt and quench of 2 cells with the learned potential PET-MAD, 64 runs (154 atoms): 1,754 to 5,091 s each on 4 vCPUs (AMD EPYC, Intel Xeon).", "r²SCAN relaxation, 128 runs (154 atoms): 95 to 1,143 s each on 16 vCPUs (AMD EPYC, Intel Xeon).", "HSE06 single point, 4 runs (154 atoms): 344 to 1,081 s each on 16 vCPUs (AMD EPYC, Intel Xeon)."]}